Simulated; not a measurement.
{"formula": "La3RuPt2Sn3", "space_group": "P-62m", "property": "optical response and colour of a metal", "method": {"name": "r²SCAN", "program": "dft", "known_error": "In our tests on 21 metals, its reflectance near 633 nm missed the measured one by 4 percentage points in the median, but by 19 to 28 in copper, TiN and AuAl₂, and in an earlier test by 38 in VN."}, "notes": ["The spectrum is that of independent particles, without local fields or spin–orbit coupling. The free electrons' damping isn't calculated, but taken as 0.1 eV. The transitions between bands are smeared by 0.1 eV, and their lifetimes, which would smooth peaks and dips, are left out.", "A reflectance is a flat surface's at normal incidence, and the colour is that of its mirror reflection in daylight. They and ε are means over polarisations. The film is free-standing and has that mean ε, and the sunlight is AM1.5G. The sphere is far smaller than the wavelength, and a value for a range is a mean over photon energy. The dip is the lowest clear local minimum from 390 to 750 nm, and its place is only rough.", "r²SCAN misplaces the f levels of La, so the transitions from or to them are unreliable.", "The lowest plasmon is taken as the first energy at which ε₁ rises through zero with an ε₂ under 2, or under 5 if that zero is sharp. The strongest peak of energy loss can lie far higher. Over 8 eV ε₁ often grazes zero, so the plasmon can be many eV wide, and another zero could have counted. Its energy hasn't been tested against measurement."], "values": {"unscreened_plasma_energy_of_free_electrons_eV": 3.01, "least_unscreened_plasma_energy_over_polarisations_eV": 2.93, "polarisation_of_plasmon_and_onset": "none, as they are those of the mean ε", "lowest_plasmon_eV": 13.33, "interband_onset_eV": null, "reflectance_percent": {"450 nm": 45, "550 nm": 45, "633 nm": 51, "650 nm": 52}, "permittivity_at_633_nm": {"ε1": 2.9, "ε2": 19}, "dip_in_reflectance": {"wavelength_nm": 420, "reflectance_percent": 44}, "interband_ε2": {"0.5 eV": 33, "0.75 eV": 19, "1 eV": 18, "1.25 eV": 19, "1.5 eV": 21, "2 eV": 17, "3 eV": 15, "5 eV": 8.6}, "colour_CIELAB": {"L*": 74, "a*": 2, "b*": 1, "C*": 3}, "sunlight_absorbed_by_an_opaque_piece_percent": 51, "daylight_through_a_10_nm_film_percent": 27, "width_of_hyperbolic_range_eV": 0.0, "absorption_of_a_small_sphere_in_water_um2_per_um3": {"400 to 700 nm": 12, "700 to 1350 nm": 5.0}, "mean_interband_ε2_from_800_to_2500_nm": 20}, "structure": {"cell": {"a": 7.612, "c": 4.235}, "sites": [["La", "3f", 0.4137, 0, 0], ["Ru", "1a", 0, 0, 0], ["Pt", "2d", "1/3", "2/3", 0.5], ["Sn", "3g", 0.7587, 0, 0.5]], "relaxed_in": "r²SCAN", "starting_structure": "a guess, made by putting other elements into another crystal's structure, and relaxing or resizing it with learned potentials"}, "ground_state": {"method": "r²SCAN", "program": "dft", "energy_above_hull_meV_per_atom": 0, "magnetic_order": "none"}, "notes_on_the_results": {"notes": ["The free electrons' plasma energy is 3.01 eV (2.9 across c and 3.2 along c). The mean ε₁ first rises through zero at 0.77 eV, but with an ε₂ of 20 that is too damped to count as a plasmon. The lowest zero that is sharp, or has little loss, is the plasmon at 13.33 eV.", "Up to 8 eV, the mean ε₂ of the transitions between bands has a local peak of 22 at 1.7 eV. It is already over 1 at 0.3 eV, the lowest energy that is looked at, so no onset is given. A clear window, in which it stays under 1 just above the plasmon, is looked for only where the plasmon lies under 5 eV.", "At 633 nm, by axis, ε is −0.56 + 20i across c and 9.9 + 16i along c. Depending on the polarisation, it reflects 54% across c and 44% along c, a contrast of 10 points.", "The absorption of a small sphere of it in water has no strong, clear peak between 0.5 and 5 eV, but rises to 58 μm² per μm³ by 5 eV. The sphere's plasmon needs ε₁ near −3.5 and a small ε₂.", "From 3.31 eV to 3.69 eV, ε₁ is negative for one polarisation and positive for another, and that is the widest of several such stretches. But to count as hyperbolic it has to be larger in size than ε₂ in both, and no such range is 0.05 eV wide. Within that stretch it comes nearest at 3.44 eV, where ε is −2.1 + 15i across c and 5.7 + 16i along c."]}, "run_times": {"this_property": ["r²SCAN single point with independent-particle optics (9 atoms, 360 k-points, 176 bands, k·p interpolation between the k-points): 2.2 min on 4 vCPUs (AMD EPYC)."]}}